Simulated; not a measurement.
{"formula": "Sr4Hf3SnO12", "space_group": "P-1", "property": "surface energy and band edges", "of": {"face": "(0 0 1)", "terminations": ["Sr2O2, with 2 O at 1.74 Å and HfSn at 2.03 Å beneath it as cut", "2 O, with 2 Hf at 0.28 Å beneath it as cut"]}, "method": {"name": "r²SCAN on a slab, with HSE06 for the band edges that are marked so", "program": "dft", "known_error": "In our tests on ten faces, ionisation energies were on average 0.4 eV off in HSE06 and 0.8 in r²SCAN, and up to 1.1 and 1.7 too low (MgO), and seven faces' affinities 0.3 and 0.4 eV off on average, and up to 0.9 and 1.2; the surface energy is untested."}, "notes": ["The band edges are the crystal's own, and leave out the face's states in the gap, which either side may hold.", "The cut breaks 18.0 Sr–O (2.54 to 2.87 Å) and 6.0 Hf–O (2.08 Å) bonds per nm², for the two new faces together.", "The slab's two sides differ, so its energy and stress are their means, and any pair of numbers is in the order of the terminations.", "The slab is bare and stoichiometric. A learned potential (PET-OMat) chose its cut and starting positions, from which r²SCAN relaxed it, with its middle held. A reconstruction may have been missed.", "The values leave out spin–orbit coupling.", "The remaining notes are on the crystal's structure and ground state.", "The gap in r²SCAN is typically 20 to 30% too narrow, by our tests."], "structure": {"cell": {"a": 5.757, "b": 5.779, "c": 8.146, "alpha": 90.03, "beta": 90.02, "gamma": 90.03}, "sites": [["Sr", "2i", 0.0061, 0.5249, 0.2511], ["Sr", "2i", 0.4955, 0.0256, 0.2514], ["Hf", "1a", 0, 0, 0], ["Hf", "1b", 0, 0, 0.5], ["Hf", "1e", 0.5, 0.5, 0], ["Sn", "1h", 0.5, 0.5, 0.5], ["O", "2i", 0.0668, 0.0145, 0.7498], ["O", "2i", 0.215, 0.285, 0.035], ["O", "2i", 0.2227, 0.2787, 0.4638], ["O", "2i", 0.2792, 0.7775, 0.4647], ["O", "2i", 0.2851, 0.7848, 0.0346], ["O", "2i", 0.4323, 0.5134, 0.749]], "relaxed_in": "r²SCAN", "starting_structure": "a guess, made by putting other elements into another crystal's structure, and relaxing or resizing it with learned potentials", "slab": {"atoms": 60, "thickness_A": 24.4, "surface_cell": {"a": 5.76, "b": 5.78, "gamma": 90.0}}}, "values": {"mean_surface_energy_J_per_m2": 1.31, "ionisation_energy_eV": [4.45, 6.1], "electron_affinity_eV": [-0.49, 1.17], "ionisation_energy_hse06_eV": [5.16, 6.72], "electron_affinity_hse06_eV": [-0.77, 0.79], "filled_surface_states_above_valence_top_eV": 1.0, "mean_tensile_surface_stress_averaged_over_directions_N_per_m": 1.0, "outer_atoms_move_out_from_slab_middle_A": [{"O": 0.0, "Sr": -0.16}, {"O": -0.11}]}, "ground_state": {"method": "r²SCAN", "program": "dft", "energy_above_hull_meV_per_atom": 0, "magnetic_order": "none"}, "notes_on_the_results": {"notes": ["The slab's lowest empty level lies 1.2 eV below the crystal's conduction band. It isn't counted as a state of the face, since it is bound by under 0.7 eV, if at all, and so probably spreads into the vacuum.", "Another cut of this face gives 1.31 J/m², as the mean of its two sides."]}, "run_times": {"this_property": ["The learned potential PET-OMat, first guess at the structure, which DFT may not use (20 atoms): 10 s on 4 vCPUs (AMD EPYC).", "The learned potential PET-OMat, screening and relaxations of candidate slabs, 3 runs (at most 128 atoms): from 82 s (1 face) to 12 min (15 faces) on 16 vCPUs, summing to 15 min.", "r²SCAN single point, 18 runs: from 13 s (20 atoms, 60 k-points) to 75 s (60 atoms, 16 k-points, cell with vacuum) on 16 vCPUs (Intel Xeon), summing to 14 min.", "r²SCAN single point (20 atoms, 48 k-points): 23 s on 4 vCPUs (Intel Xeon).", "r²SCAN relaxation in a fixed cell, 8 runs (cell with vacuum): from 37 s (40 atoms, 6 k-points, 6 steps) to 82 s (40 atoms, 6 k-points, 5 steps) on 16 vCPUs (Intel Xeon), summing to 7.7 min.", "r²SCAN single point with band energies, 4 runs (60 atoms, cell with vacuum): from 3.1 min (16 k-points, bands at 38 k-points) to 3.7 min (12 k-points, bands at 29 k-points) on 16 vCPUs (Intel Xeon), summing to 14 min.", "r²SCAN single point with band energies, 2 runs (20 atoms, bands at 1 k-point): 15 s (24 k-points) and 19 s (36 k-points) on 4 vCPUs (Intel Xeon).", "HSE06 single point with band energies (20 atoms, 24 k-points, bands at 2 k-points): 56 s on 16 vCPUs (Intel Xeon).", "HSE06 single point, 4 runs (40 atoms, cell with vacuum): from 97 s (6 k-points) to 2.5 min (9 k-points) on 16 vCPUs (Intel Xeon), summing to 7.9 min.", "Together these used 16 vCPU-hours.", "These runs were for 4 cuts of its faces together."]}}